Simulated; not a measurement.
{"formula": "ZnSO4", "space_group": "Cmcm", "property": "surface energy and band edges", "of": {"face": "(1 1 2)", "termination": "O, with O at 0.93 Å beneath it as cut"}, "method": {"name": "r²SCAN on a slab, with HSE06 for the band edges that are marked so", "program": "dft", "known_error": "In our tests on ten faces, ionisation energies were on average 0.4 eV off in HSE06 and 0.8 in r²SCAN, and up to 1.1 and 1.7 too low (MgO), and seven faces' affinities 0.3 and 0.4 eV off on average, and up to 0.9 and 1.2; the surface energy is untested."}, "notes": ["The band edges are the crystal's own, and leave out the face's states in the gap.", "The cut isn't flat, but goes round some atoms.", "The cut breaks 11.7 Zn–O (2.00 to 2.16 Å) bonds per nm², for the two new faces together.", "The slab is bare and stoichiometric. A learned potential (PET-OMat) chose its cut and starting positions, from which r²SCAN relaxed it, with its middle held. A reconstruction may have been missed.", "The remaining notes are on the crystal's structure and ground state.", "The gap in r²SCAN is typically 20 to 30% too narrow, by our tests."], "caution": "Some of these results are doubtful; see the notes after them.", "values": {"surface_energy_J_per_m2": 0.48, "ionisation_energy_eV": 8.44, "electron_affinity_eV": 3.91, "ionisation_energy_hse06_eV": 9.37, "electron_affinity_hse06_eV": 3.47, "gap_at_face_eV": 4.25, "filled_surface_states_above_valence_top_eV": 0.28, "tensile_surface_stress_averaged_over_directions_N_per_m": 0.7, "outer_atoms_move_out_from_slab_middle_A": {"O": 0.2}}, "structure": {"cell": {"a": 5.22, "b": 7.867, "c": 6.483}, "sites": [["Zn", "4a", 0, 0, 0], ["S", "4c", 0, 0.3501, 0.25], ["O", "8f", 0, 0.2488, 0.0612], ["O", "8g", 0.2328, 0.4621, 0.25]], "relaxed_in": "r²SCAN", "starting_structure": "a calculated one from the Alexandria database", "slab": {"atoms": 72, "thickness_A": 15.6, "surface_cell": {"a": 4.72, "b": 10.9, "gamma": 95.5}}}, "ground_state": {"method": "r²SCAN", "program": "dft", "energy_above_hull_meV_per_atom": 0, "magnetic_order": "none"}, "notes_on_the_results": {"notes": ["The surface energy isn't converged with thickness: a thinner slab gives 0.53 J/m².", "The gap at the face isn't converged with thickness: a thinner slab's is at most 3.91 eV.", "The surface stress isn't converged with thickness: a thinner slab gives 1.0 N/m.", "Another cut of this face gives 0.39 J/m²."]}, "run_times": {"this_property": ["The learned potential PET-OMat, first guess at the structure, which DFT may not use (12 atoms): 15 s on 4 vCPUs (AMD EPYC).", "The learned potential PET-OMat, screening and relaxations of candidate slabs, 3 runs (at most 128 atoms): from 2.2 min (1 face) to 12 min (13 faces) on 16 vCPUs (AMD EPYC), summing to 18 min.", "r²SCAN relaxation in a fixed cell, 10 runs (cell with vacuum): from 15 s (36 atoms, 12 k-points, 6 steps) to 72 s (72 atoms, 8 k-points, 7 steps) on 16 vCPUs (Intel Xeon), summing to 6.3 min.", "r²SCAN single point, 13 runs (cell with vacuum): from 16 s (48 atoms, 10 k-points) to 84 s (72 atoms, 9 k-points) on 16 vCPUs (Intel Xeon), summing to 7.1 min.", "r²SCAN single point, 5 runs: from 13 s (12 atoms, 120 k-points) to 33 s (36 atoms, 6 k-points, cell with vacuum) on 4 vCPUs (Intel Xeon), summing to 2.0 min.", "r²SCAN single point with band energies, 5 runs (cell with vacuum): from 41 s (60 atoms, 20 k-points, bands at 22 k-points) to 3.5 min (120 atoms, 9 k-points, bands at 17 k-points) on 16 vCPUs (Intel Xeon), summing to 7.0 min.", "r²SCAN single point with band energies, 2 runs (12 atoms, bands at 1 k-point): 6 s (48 k-points) and 7 s (64 k-points) on 4 vCPUs (Intel Xeon).", "HSE06 single point, 6 runs: from 5 s (12 atoms, 48 k-points) to 2.0 min (72 atoms, 4 k-points, cell with vacuum) on 16 vCPUs (Intel Xeon), summing to 6.5 min.", "Together these used 12 vCPU-hours.", "These runs were for 5 cuts of its faces together."]}}